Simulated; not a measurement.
{"formula": "Ag3GeCl2F6", "space_group": "C2/m", "property": "magnetic ground state among collinear orders", "method": {"name": "r²SCAN", "program": "dft", "known_error": "On oxides and halides that come out as metals without a U in our tests, it told rightly whether a magnet has a net moment or is an antiferromagnet in 25 of 44, and gave moments to 32 of 38 that have no magnetic order. Its competing phases and elements may have used any of our builds. Put on one zero, their energies agreed within 0.13 meV per atom in nine of ten, but about one magnetic run in fifty ended in another state."}, "notes": ["The moments are spins alone, and a site's is that within a sphere whose radius is about 0.4 of its atom's shortest bond.", "A label such as Ag1 counts that element's sites, in the structure's order.", "Without a U, r²SCAN can turn an insulating oxide or halide with moments into a metal.", "r²SCAN can give a metal moments that are too large, or that the real one lacks, and can choose the wrong order."], "caution": "Some of these results are doubtful; see the notes after them.", "values": {"magnetic_order": "ferromagnetic", "kind_of_order_is_decided_in_this_method": false, "net_moment_μB_per_formula_unit": 0.92, "magnetisation_T": 0.056, "site_moments_μB": {"Ag1": 0.27, "Ag2": 0.13, "Cl": 0.11}, "spin_polarisation_at_fermi_level_percent": -60, "list_of_orders": [{"order": "spins opposed in all of the Ag1–Ag1 pairs at 4.75 Å, none at 6.36 Å and all at 7.08 Å", "energy_meV_per_magnetic_atom": -0.8}, {"order": "parallel spins", "energy_meV_per_magnetic_atom": 0}, {"order": "spins opposed in all of the Ag1–Ag1 pairs at 4.75 Å, none at 6.36 Å and none at 7.08 Å", "energy_meV_per_magnetic_atom": 5.0}, {"order": "spins opposed in all of the Ag1–Ag1 pairs at 4.75 Å, all at 6.36 Å and half at 7.08 Å", "energy_meV_per_magnetic_atom": 5.1}]}, "structure": {"cell": {"a": 12.651, "b": 6.36, "c": 4.749, "beta": 88.77}, "sites": [["Ag", "2a", 0, 0, 0], ["Ag", "4f", 0.25, 0.25, 0.5], ["Ge", "2d", 0, 0.5, 0.5], ["Cl", "4i", 0.1857, 0, 0.1419], ["F", "4i", 0.3837, 0, 0.7226], ["F", "8j", 0.061, 0.2958, 0.7091]], "relaxed_in": "r²SCAN", "starting_structure": "a calculated one from the Alexandria database"}, "ground_state": {"method": "r²SCAN", "program": "dft", "energy_above_hull_meV_per_atom": 0}, "notes_on_the_results": {"notes": ["By their coarse meshes of k-points, the list's energies can be several meV off.", "The polarisation is averaged over about 0.1 eV, and is negative since it favours the minority spin.", "The magnetic order is undecided, since the lowest states are too close to rank with confidence. One of them has opposed spins and no net moment, and the values are for another.", "This is the lowest state found from 11 collinear starts. The list's distances and energies, per magnetic atom, are from rougher runs with fewer k-points, on the structure relaxed from parallel spins. With the full k-points, and relaxed only where that promised a gain, the best other state lies 0.8 meV per magnetic atom higher. The list leaves out further states, from +7.6 up. The atoms that count as magnetic here are 1/3 of the Ag.", "The ground state's Fermi level lies about 0.5 eV below a gap of about 2.4 eV, with 1 hole between them for every 12 atoms. It isn't a half-metal: the majority spin has a gap of 2.77 eV, but the Fermi level lies 0.11 eV below it."]}}